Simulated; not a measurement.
{"series": "Ions by the loss of H from the phosphonic acids RPO(OH)2, in the gas", "what_changes": "the group R", "about": "These values are gathered from the members' own records, and the series may have further members that aren't given here. A pair of members is compared in the methods that have both. The methods disagree on it if two put it in opposite orders, each by more than any stated margin, and it's otherwise too close to tell if one is within that margin. Signs are counted likewise. A percentage is null where the mean size is within the margin. Agreement between methods doesn't show that they're right.", "quantities": [{"quantity": "the threshold at 0 K of dissociative attachment, with the electron on what is lost, in eV", "methods_and_checks": ["A threshold is the least energy that an electron has to bring for the parts at rest, with no barrier or resonance calculated, and a negative one means that the step gives out energy. Single points in PySCF, in a triple-zeta basis with diffuse functions (quadruple zeta for CCSD(T)), on ωB97X-D3(BJ) structures, with a shared spin–orbit shift and, unless the value is vertical, zero-point energy. A member may never have been made. Each ion has the lowest form that any start reached. Other isomers weren't searched for, and may lie lower. Thresholds of attachment aren't checked against measurements."], "members": [{"member": "e⁻ + H3PO3 → HOPHO2 + H⁻", "ωB97M-V": 4.14, "PBE0-D3(BJ)": 4.06, "r²SCAN-D4": 3.8, "B2GP-PLYP-D3(BJ)": 4.33, "CCSD(T)": 4.24}, {"member": "e⁻ + H3PO3 → PO(OH)2 + H⁻", "ωB97M-V": 3.17, "PBE0-D3(BJ)": 3.18, "r²SCAN-D4": 3.02, "B2GP-PLYP-D3(BJ)": 3.35, "CCSD(T)": 3.26}, {"member": "e⁻ + H3PO4 → HOPO2OH + H⁻", "ωB97M-V": 4.07, "PBE0-D3(BJ)": 3.99, "r²SCAN-D4": 3.72, "B2GP-PLYP-D3(BJ)": 4.26, "CCSD(T)": 4.18}, {"member": "e⁻ + MePO3H2 → CH2P(O)(OH)2 + H⁻", "ωB97M-V": 3.66, "PBE0-D3(BJ)": 3.7, "r²SCAN-D4": 3.52, "B2GP-PLYP-D3(BJ)": 3.82, "CCSD(T)": 3.69}, {"member": "e⁻ + MePO3H2 → CH3PO2OH + H⁻", "ωB97M-V": 4.09, "PBE0-D3(BJ)": 4.01, "r²SCAN-D4": 3.74, "B2GP-PLYP-D3(BJ)": 4.28, "CCSD(T)": 4.19}, {"member": "e⁻ + EtPO3H2 → CH3CH2PO2OH + H⁻", "ωB97M-V": 4.09, "PBE0-D3(BJ)": 4.01, "r²SCAN-D4": 3.75, "B2GP-PLYP-D3(BJ)": 4.27, "CCSD(T)": 4.19}, {"member": "e⁻ + EtPO3H2 → CH3CHP(O)(OH)2 + H⁻", "ωB97M-V": 3.44, "PBE0-D3(BJ)": 3.46, "r²SCAN-D4": 3.29, "B2GP-PLYP-D3(BJ)": 3.62, "CCSD(T)": 3.51}, {"member": "e⁻ + BuPO3H2 → CH3CH2CH2CH2PO2OH + H⁻", "ωB97M-V": 4.09, "PBE0-D3(BJ)": 4.01, "r²SCAN-D4": 3.74, "B2GP-PLYP-D3(BJ)": 4.27, "CCSD(T)": 4.19}, {"member": "e⁻ + BuPO3H2 → CH3CHCH2CH2P(O)(OH)2 + H⁻", "ωB97M-V": 3.41, "PBE0-D3(BJ)": 3.42, "r²SCAN-D4": 3.24, "B2GP-PLYP-D3(BJ)": 3.59, "CCSD(T)": 3.48}, {"member": "e⁻ + PhPO3H2 → C6H6O3P (SMILES [O]P(=O)(O)c1ccccc1) + H⁻", "ωB97M-V": 4.09, "PBE0-D3(BJ)": 4.0, "r²SCAN-D4": 3.73, "B2GP-PLYP-D3(BJ)": 4.28, "CCSD(T)": 4.19}], "agreement": {"margin": 0.05, "all methods": {"on_each_member's_sign": {"agree": 10, "disagree": 0}, "on_each_pair's_order": {"agree": 30, "disagree": 0, "too_close_to_tell": 15}}, "PBE0-D3(BJ) against ωB97M-V": {"on_each_member's_sign": {"agree": 10, "disagree": 0}, "on_each_pair's_order": {"agree": 30, "disagree": 0, "too_close_to_tell": 15}, "mean_difference": -0.041, "mean_absolute_difference_as_percent_of_the_mean_size": 1.5, "mean_absolute_difference_in_changes_between_members_as_percent_of_their_mean_size": 14.3}, "r²SCAN-D4 against ωB97M-V": {"on_each_member's_sign": {"agree": 10, "disagree": 0}, "on_each_pair's_order": {"agree": 30, "disagree": 0, "too_close_to_tell": 15}, "mean_difference": -0.27, "mean_absolute_difference_as_percent_of_the_mean_size": 7.1, "mean_absolute_difference_in_changes_between_members_as_percent_of_their_mean_size": 27.3}, "B2GP-PLYP-D3(BJ) against ωB97M-V": {"on_each_member's_sign": {"agree": 10, "disagree": 0}, "on_each_pair's_order": {"agree": 30, "disagree": 0, "too_close_to_tell": 15}, "mean_difference": 0.182, "mean_absolute_difference_as_percent_of_the_mean_size": 4.8, "mean_absolute_difference_in_changes_between_members_as_percent_of_their_mean_size": 2.3}, "CCSD(T) against ωB97M-V": {"on_each_member's_sign": {"agree": 10, "disagree": 0}, "on_each_pair's_order": {"agree": 30, "disagree": 0, "too_close_to_tell": 15}, "mean_difference": 0.087, "mean_absolute_difference_as_percent_of_the_mean_size": 2.3, "mean_absolute_difference_in_changes_between_members_as_percent_of_their_mean_size": 6.1}}}, {"quantity": "the threshold at 0 K of dissociative ionisation, in eV"}, {"quantity": "the threshold at 0 K of dissociative attachment, with the electron on what remains, in eV", "methods_and_checks": ["A threshold is the least energy that an electron has to bring for the parts at rest, with no barrier or resonance calculated, and a negative one means that the step gives out energy. Single points in PySCF, in a triple-zeta basis with diffuse functions (quadruple zeta for CCSD(T)), on ωB97X-D3(BJ) structures, with a shared spin–orbit shift and, unless the value is vertical, zero-point energy. A member may never have been made. Each ion has the lowest form that any start reached. Other isomers weren't searched for, and may lie lower. Thresholds of attachment aren't checked against measurements."], "members": [{"member": "e⁻ + H3PO3 → HOPHO2⁻ + H", "ωB97M-V": 0.67, "PBE0-D3(BJ)": 0.66, "r²SCAN-D4": 0.62, "B2GP-PLYP-D3(BJ)": 0.6, "CCSD(T)": 0.63}, {"member": "e⁻ + H3PO3 → PO(OH)2⁻ + H", "ωB97M-V": 1.47, "PBE0-D3(BJ)": 1.54, "r²SCAN-D4": 1.58, "B2GP-PLYP-D3(BJ)": 1.54, "CCSD(T)": 1.56}, {"member": "e⁻ + H3PO4 → HOPO2OH⁻ + H", "ωB97M-V": 0.64, "PBE0-D3(BJ)": 0.63, "r²SCAN-D4": 0.6, "B2GP-PLYP-D3(BJ)": 0.56, "CCSD(T)": 0.59}, {"member": "e⁻ + MePO3H2 → CH2P(O)(OH)2⁻ + H", "ωB97M-V": 2.54, "PBE0-D3(BJ)": 2.54, "r²SCAN-D4": 2.54, "B2GP-PLYP-D3(BJ)": 2.55, "CCSD(T)": 2.54}, {"member": "e⁻ + MePO3H2 → CH3PO2OH⁻ + H", "ωB97M-V": 0.89, "PBE0-D3(BJ)": 0.88, "r²SCAN-D4": 0.84, "B2GP-PLYP-D3(BJ)": 0.81, "CCSD(T)": 0.83}, {"member": "e⁻ + EtPO3H2 → CH3CH2PO2OH⁻ + H", "ωB97M-V": 0.86, "PBE0-D3(BJ)": 0.86, "r²SCAN-D4": 0.81, "B2GP-PLYP-D3(BJ)": 0.78, "CCSD(T)": 0.81}, {"member": "e⁻ + EtPO3H2 → CH3CHP(O)(OH)2⁻ + H", "ωB97M-V": 2.64, "PBE0-D3(BJ)": 2.63, "r²SCAN-D4": 2.63, "B2GP-PLYP-D3(BJ)": 2.65, "CCSD(T)": 2.65}, {"member": "e⁻ + BuPO3H2 → CH3CH2CH2CH2PO2OH⁻ + H", "ωB97M-V": 0.84, "PBE0-D3(BJ)": 0.84, "r²SCAN-D4": 0.78, "B2GP-PLYP-D3(BJ)": 0.77, "CCSD(T)": 0.78}, {"member": "e⁻ + BuPO3H2 → CH3CHCH2CH2P(O)(OH)2⁻ (rearranged) + H", "note": "CH3CHCH2CH2P(O)(OH)2⁻ has 1 stretched or broken O–H bond (2.33 Å) and 1 new C–H contact at a bonding distance (1.10 Å). So this value isn't comparable with an intact ion's.", "ωB97M-V": 0.84, "PBE0-D3(BJ)": 0.83, "r²SCAN-D4": 0.78, "B2GP-PLYP-D3(BJ)": 0.77, "CCSD(T)": 0.78}, {"member": "e⁻ + PhPO3H2 → C6H6O3P⁻ (from the SMILES [O]P(=O)(O)c1ccccc1) + H", "ωB97M-V": 0.62, "PBE0-D3(BJ)": 0.61, "r²SCAN-D4": 0.56, "B2GP-PLYP-D3(BJ)": 0.54, "CCSD(T)": 0.56}], "agreement": {"margin": 0.05, "all methods": {"on_each_member's_sign": {"agree": 10, "disagree": 0}, "on_each_pair's_order": {"agree": 36, "disagree": 0, "too_close_to_tell": 9}}, "PBE0-D3(BJ) against ωB97M-V": {"on_each_member's_sign": {"agree": 10, "disagree": 0}, "on_each_pair's_order": {"agree": 36, "disagree": 0, "too_close_to_tell": 9}, "mean_difference": 0.001, "mean_absolute_difference_as_percent_of_the_mean_size": 1.1, "mean_absolute_difference_in_changes_between_members_as_percent_of_their_mean_size": 2.4}, "r²SCAN-D4 against ωB97M-V": {"on_each_member's_sign": {"agree": 10, "disagree": 0}, "on_each_pair's_order": {"agree": 36, "disagree": 0, "too_close_to_tell": 9}, "mean_difference": -0.027, "mean_absolute_difference_as_percent_of_the_mean_size": 4.1, "mean_absolute_difference_in_changes_between_members_as_percent_of_their_mean_size": 6.3}, "B2GP-PLYP-D3(BJ) against ωB97M-V": {"on_each_member's_sign": {"agree": 10, "disagree": 0}, "on_each_pair's_order": {"agree": 36, "disagree": 0, "too_close_to_tell": 9}, "mean_difference": -0.044, "mean_absolute_difference_as_percent_of_the_mean_size": 5.2, "mean_absolute_difference_in_changes_between_members_as_percent_of_their_mean_size": 6.9}, "CCSD(T) against ωB97M-V": {"on_each_member's_sign": {"agree": 10, "disagree": 0}, "on_each_pair's_order": {"agree": 36, "disagree": 0, "too_close_to_tell": 9}, "mean_difference": -0.028, "mean_absolute_difference_as_percent_of_the_mean_size": 4.0, "mean_absolute_difference_in_changes_between_members_as_percent_of_their_mean_size": 6.2}}}]}